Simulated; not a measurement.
{"formula": "RbZnBe3F9", "space_group": "P-6c2", "property": "point defect", "of": {"defect": "Be vacancy"}, "method": {"name": "r²SCAN supercell at one k-point, searched from several starting structures in PBEsol, corrected for its size, and set against HSE06's band edges", "program": "VASP 6.6.1, with our DFT code for the band edges and the permittivity, and pydefect 0.10.1 for the correction"}, "notes": ["Charges from +2 to −2 were calculated, in a supercell of 84 atoms whose images lie 9.7 Å apart. There, at one mean-value k-point, away from Γ, VASP relaxed 31 defect structures with PBEsol, and then, with r²SCAN, the best at each charge that the defect held. A relaxation stops, often at its first step in the second functional, once it is predicted to gain under 4 meV more in the first or 8 meV in the second, and that gain is counted. One that runs out of steps may have up to 50 meV left. The size correction (after Kumagai and Oba) uses a static permittivity of 4.3 to 5.1 by axis.", "Only the nearest neighbours are listed, so longer bonds may be left out.", "The remaining notes are on the crystal's structure and ground state.", "The gap of a halide in r²SCAN is typically 25 to 35% too narrow, by our tests."], "caution": "Some of these results are doubtful; see the notes after them.", "structure": {"cell": {"a": 6.675, "c": 9.674}, "sites": [["Rb", "2a", 0, 0, 0], ["Zn", "2c", "1/3", "2/3", 0], ["Be", "6k", 0.4561, 0.0559, 0.25], ["F", "6k", 0.4249, 0.2766, 0.25], ["F", "12l", 0.0817, 0.4213, 0.1192]], "relaxed_in": "r²SCAN", "starting_structure": "a calculated one from the Materials Project"}, "values": {"stable_charges": null, "transition_levels": null, "formation_energy_with_fermi_level_at_valence_band_top_eV": null, "formation_energy_with_fermi_level_in_mid_gap_eV": null}, "ground_state": {"method": "r²SCAN", "program": "our DFT code", "energy_above_hull_meV_per_atom": 0, "magnetic_order": "none"}, "notes_on_the_results": {"notes": ["The band edges are HSE06's, by our DFT code, 8.8 eV apart. Aligned by the mean electrostatic potential, HSE06's valence-band top lies 1.43 eV below r²SCAN's, and its conduction-band bottom 0.39 eV above r²SCAN's, whose gap is 6.98 eV with the supercell's settings. Unless it is said below, a deep level stays put while those edges move, so its depth changes by that edge's shift.", "The defect's levels aren't settled, since at a charge of +2, +1 and 0 a run didn't finish or didn't settle.", "The study goes on without counting those runs of the defect, so none of the numbers below is settled. That leaves no calculated state at a charge of 0, though one there may be stable. It may lie far lower, so any formation energy below may be far too high, and any charge beyond those that were calculated is a guess. As the Fermi level rises through the gap, the defect's charge goes from +2 to −1, then −2. (+2/−1) isn't settled: at a charge of 0, a state that holds its hole may be missing. The charge of +2 may not be stable at all, since the state at a charge of 0 may lie lower. (−1/−2) lies 4.15 eV above the valence-band top and 4.66 eV below the conduction-band bottom.", "At a charge of −2, one F atom nearby moves 1.0 Å away from the site, and then has 1 Be at 1.49 Å, while 2 other F atoms move 0.7 to 0.8 Å. At a charge of −1, with one unpaired electron and 88% of the atoms' spin on two F, its 4 nearest F (at first 1.53 to 1.59 Å away) move by up to 0.7 Å outwards. At a charge of +2, one F atom nearby moves 1.8 Å, into the empty site, and then has 2 F at 1.67 to 1.72 Å.", "Formation energy, not settled: 1.15 eV with the Fermi level in mid-gap (2.29 eV at the valence-band top and −7.65 eV at the conduction-band bottom), under the conditions of growth that favour the defect most, with a chemical potential, counted from the element at 0 K, of −8.39 eV for Be, in equilibrium with F₂ gas at 1000 K and 1 bar and solid Rb₂Zn₂Be₃F₁₂ from the Materials Project. Under the conditions that favour it least, it costs 5.82 eV more. Where the energy is below zero, the defect would form until it had moved the Fermi level.", "At a charge of −1 the defect can capture an electron from the conduction-band bottom, which frees 4.66 eV. Its luminescence isn't settled, since its levels aren't, so these numbers are only for information. The atoms then move, by 5.0 amu^½ Å in mass-weighted distance, and give 2.05 eV to phonons, so the emission peaks at 2.61 eV. Of that relaxation, 0.56 eV is the correction for the cell's size, mostly for the ions' polarisation beyond it. The motion and its forces are only those within the cell. By the forces that set off that motion, the phonons' mean energy is 62 meV, and so the Huang–Rhys factor is 33. That makes the band 0.84 eV wide at half its height in the cold, and 0.92 eV at 300 K. The two states' parabolas cross 0.83 eV up, which is the classical barrier to capture without light. Any error in HSE06's gap passes into these energies.", "At a charge of +2, +1 and 0 at least one starting structure didn't settle, or rearranged the whole cell, and is left out. At a charge of 0 or above, the vacancy's holes can bond the anions around it in many ways. So further starting structures brought those anions together, or moved one towards the empty site. The most promising new structures, if any, were also relaxed in r²SCAN, and count where it finds them clearly lower. A still lower one isn't ruled out.", "These further numbers aren't settled. By r²SCAN's own states, at +2, +1, −1 and −2, (+2/−1) lies 1.17 eV above the valence-band top."], "on_the_method": {"known_error": "This sort of defect wasn't checked systematically, but donors' levels deeper than 0.1 eV were 0.4 eV from measured ones on average, and anion vacancies' 0.6 eV; formation energies were 0.5 eV off for Schottky and Frenkel pairs, nearly all in halides, and a like calculation of neutral oxygen vacancies was 0.8 eV off."}}, "run_times": {"this_property": ["Our DFT code, r²SCAN single point (28 atoms, 48 k-points): 18 s on 4 vCPUs (Intel Xeon).", "Our DFT code, HSE06 single point with band energies (28 atoms, 18 k-points, bands at 1 k-point): 59 s on 16 vCPUs (Intel Xeon).", "Our DFT code, r²SCAN single point with band energies (28 atoms, 75 k-points, bands at 4 k-points): 26 s on 4 vCPUs (Intel Xeon).", "Our DFT code, r²SCAN DFPT Γ-point phonons, permittivity and Born charges with their ground state (28 atoms, 48 k-points, further k-points of its own for the field's response): 1.8 min on 16 vCPUs (Intel Xeon).", "pydefect, finite-size charge corrections, 20 runs: 2 to 3 s each on 4 vCPUs, summing to 44 s.", "Its runs, timed or not, include those on the perfect crystal, and any on an element, but not those behind its hull of competing phases."]}}